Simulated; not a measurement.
{"formula": "SrYb(CN2)Cl2", "space_group": "Cm", "property": "relaxed structure and formation energy", "method": {"name": "r²SCAN", "program": "our DFT code", "known_error": "On compounds other than oxides and halides in our tests, it missed measured formation enthalpies by 0.06 eV per atom and volumes by 1.6% on average. Its competing phases and elements may have used any of our builds. Put on one zero, their energies agreed within 0.13 meV per atom in nine of ten, but about one magnetic run in fifty ended in another state."}, "notes": ["A learned potential took the relaxation's first steps, and DFT finished it. No distortion of lower symmetry was looked for, except any that an order of spins or orbitals brings, so the crystal may be unstable against one.", "The values with spin–orbit coupling rest on a further run, with no atom moved. All the others leave it out. In our tests on six compounds, our DFT code and VASP differed by 0.01 eV per atom on average in the coupling's effect on the formation energy.", "The hull is built from a list of measured and predicted phases of these elements, in the same method. Most of those were relaxed by a learned potential and then loosely by DFT, which in a few left the potential's cell as it was.", "A label such as N1 counts that element's sites, in the structure's order.", "Our list of phases has no other structure of this formula, so none was compared.", "r²SCAN binds trivalent Yb too weakly, by about 0.6 eV for each Yb atom beyond its usual error, and divalent YbCl₂ by 0.4, in our tests against measurement.", "With spin–orbit coupling a gap in r²SCAN is usually too narrow, so it needn't be nearer the real one than the gap without."], "structure": {"cell": {"a": 9.501, "b": 4.101, "c": 7.108, "beta": 98.28}, "sites": [["Sr", "2a", 0, 0, 0], ["Yb", "2a", 0.3675, 0, 0.5423], ["C", "2a", 0.6816, 0, 0.7556], ["N", "2a", 0.5645, 0, 0.8098], ["N", "2a", 0.7986, 0, 0.7005], ["Cl", "2a", 0.0551, 0, 0.4266], ["Cl", "2a", 0.3114, 0, 0.1336]], "relaxed_in": "r²SCAN", "before_relaxation": {"source": "a calculated one from the Open Quantum Materials Database", "space_group": "Cm", "cell": {"a": 9.485, "b": 4.069, "c": 7.068, "beta": 98.5}, "sites": [["Sr", "2a", 0, 0, 0], ["Yb", "2a", 0.3696, 0, 0.5397], ["C", "2a", 0.6822, 0, 0.7515], ["N", "2a", 0.5644, 0, 0.8068], ["N", "2a", 0.7999, 0, 0.6955], ["Cl", "2a", 0.0554, 0, 0.4248], ["Cl", "2a", 0.3099, 0, 0.1316]]}}, "values": {"formation_energy_eV_per_atom": -1.752, "energy_above_hull_meV_per_atom": 24, "cohesive_energy_eV_per_atom": 5.12, "band_gap_eV": 0.94, "gap_is_direct": false, "least_direct_gap_eV": 1.0, "density_g_per_cm3": 4.5, "volume_Å3_per_atom": 19.58, "magnetic_order": "none", "formation_energy_with_spin_orbit_eV_per_atom": -1.736, "band_gap_with_spin_orbit_eV": 0.48, "least_direct_gap_with_spin_orbit_eV": 0.53, "dimensions_of_bonding": 3, "is_polar": true, "nearest_neighbours_Å": {"C–N": 1.23, "Yb–N": 2.47, "Sr–N": 2.58, "Yb–Cl": 2.88}, "neighbours": {"Sr": "3 N (2 at 2.58 and 1 at 2.65 Å) and 4 Cl (3 at 2.97 and 1 at 3.00 Å)", "Yb": "3 N at 2.47 Å and 4 Cl (1 at 2.88, 2 at 2.91 and 1 at 2.96 Å)", "C": "2 N at 1.23 Å (180° apart)", "N1": "1 C at 1.23 Å, 1 Yb at 2.47 Å and 2 Sr at 2.58 Å", "N2": "1 C at 1.23 Å, 2 Yb at 2.47 Å and 1 Sr at 2.65 Å", "Cl1": "3 Yb (2 at 2.91 and 1 at 2.96 Å) and 1 Sr at 3.00 Å", "Cl2": "1 Yb at 2.88 Å and 3 Sr at 2.97 Å"}, "shortest_distances_of_other_pairs_Å": {"Yb–C": 3.15, "Sr–C": 3.26, "Sr–Yb": 3.9}, "lowest_mixture_of_other_formulas": [{"formula": "YbCN2", "space_group": "R-3m", "share_of_atoms": 0.571, "formation_energy_eV_per_atom": -0.968, "structure_is_by_analogy": true}, {"formula": "SrCl2", "space_group": "Fm-3m", "share_of_atoms": 0.429, "formation_energy_eV_per_atom": -2.853, "structure_is_from": "the Materials Project"}], "energy_above_that_mixture_meV_per_atom": 24}, "notes_on_the_results": {"notes": ["Through its 3 N and 4 Cl, Sr shares edges with 2 Sr and 5 Yb, and corners with 4 Sr. Through its 3 N and 4 Cl, Yb shares edges with 5 Sr and 2 Yb, and corners with 4 Yb. That count leaves out C.", "The formation energy is relative to fcc Sr (ferromagnetic in r²SCAN, unlike the real metal; the moments lower that metal by about 8 meV per Sr atom), fcc Yb, graphite, N₂ molecules and Cl₂ molecules.", "No moments survive from a start with parallel spins.", "The band gap is indirect, from the zone-boundary point k = (1, 0, 0) to Γ. The least direct gap lies at Γ. r²SCAN puts ytterbium's filled 4f states too high, so the real gap may be much wider than r²SCAN's. Here k is in the reciprocal axes of the conventional cell."]}, "run_times": {"relaxation_and_ground_state": ["The learned potential PET-MAD, first guess at the structure, which DFT may not use (7 atoms): 13 s on 4 vCPUs (AMD EPYC).", "Our DFT code, r²SCAN single point, 4 runs (7 atoms): from 7 s (100 k-points) to 35 s (288 k-points) on 4 vCPUs, summing to 78 s.", "Our DFT code, r²SCAN relaxation (7 atoms, 144 k-points, 6 steps): 14 s on 4 vCPUs (AMD EPYC).", "Our DFT code, r²SCAN single point with band energies (7 atoms, 192 k-points, bands at 252 k-points): 12 s on 16 vCPUs (Intel Xeon).", "Our DFT code, r²SCAN single point with band energies (7 atoms, 192 k-points, bands at 18 k-points): 10 s on 4 vCPUs (AMD EPYC).", "Our DFT code, r²SCAN+SOC single point with band energies, 2 runs (7 atoms, 100 k-points): 15 s (bands at 10 k-points) and 16 s (with a search for the band edges over many further k-points) on 16 vCPUs (Intel Xeon).", "Together these used 19 vCPU-minutes."]}}